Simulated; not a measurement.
{"material": "amorphous Ba₂P₂O₇ on 4H-SiC", "family": "amorphous insulators on GaN and silicon carbide", "design": {"channel": "4H-SiC", "host": "P", "guest": "Ba", "share": 0.5, "nitrogen": 0}, "what": "one periodic stack of amorphous Ba₂P₂O₇ and 4H-SiC(0001), with two interfaces", "formula": "Ba18C120H24O75P18Si120", "method": "Quenched from the melt with the learned potential PET-MAD, and partly relaxed in r²SCAN with the channel's inner planes held. The barriers use this stack's line-up, HSE06 edges for the channel, and dielectric-dependent PBE0 edges for the vibrating glass. The channel is two mirrored halves, whose backs are capped with hydrogen and face each other across a gap.", "check_against_measurements": {"summary": "Barriers for holes were compared with 18 photoemission values from three groups, mostly of simple oxides on GaN. A change of insulator within one group's values was 0.63 eV off, against 1.03 eV for predicting no change, but among the metal oxides alone it was hardly better than predicting no change. Barriers for electrons failed the same check (1.6 eV off, no better than no change), and oxynitrides, the interface's own dipole and the other properties are unchecked.", "properties": {"barrier for holes": {"bar": "missed, with an error in a change of 0.63 eV, where 0.5 was allowed and predicting no change gives 1.03", "least_change_taken_as_resolved": "0.65 eV"}}, "failed": {"barrier for electrons": "an error in a change of 1.63 eV, against a bar of 0.50 and 1.60 for predicting no change"}}, "known_limit": "Against 12 measured cases on GaN and SiC, ten of this method's conduction edges were within about 0.8 eV, as often high as low. MgO's was about 3 eV too low, and that of an oxide of Al and Ti 1.5 eV too high. So a change in the barrier for electrons between insulators was no better than predicting none.", "caveats": ["By our own rule, a cell is partly crystallised if its cations' strongest Bragg peak is over half a perfect crystal's. Glassy ones have 0.15 to 0.4 of it, and some lie between.", "The hybrid's gaps of these glasses can miss those of real films by about 2 eV either way. Silica's is 9.9 eV against a measured 8.9 (Afanas'ev and Stesmans, 2000), and MgO's barriers on GaN are 2.3 eV for holes and 0.1 for electrons, against a measured 1.2 and 2.8 (Supardan and colleagues, 2019)."], "quench_ps": 13.8, "partly_crystallised": false, "strongest_bragg_peak_of_the_cations": 0.212, "barriers_ev": {"electrons": 3.903, "holes": 0.78}, "r2scan_gap_at_one_k_point_ev": 0.928, "largest_force_left_ev_angstrom": 0.287, "structure_from_learned_potential": {"lattice_angstrom": [[9.228, 5.328, 0.0], [-9.228, 5.328, 0.0], [0.0, 0.0, 50.129]], "sites_fractional": [["Si", 0.995, 0.5007, 0.5453], ["Si", 0.1645, 0.8405, 0.5461], ["Si", 0.0019, 0.0021, 0.545], ["Si", 0.1687, 0.3372, 0.5441], ["Si", 0.3303, 0.6637, 0.5447], ["Si", 0.3323, 0.1686, 0.5443], ["Si", 0.4977, 0.505, 0.5462], ["Si", 0.6584, 0.8388, 0.5495], ["Si", 0.4975, 0.9997, 0.5457], ["Si", 0.6711, 0.3361, 0.5457], ["Si", 0.8297, 0.6666, 0.5497], ["Si", 0.8352, 0.1736, 0.5456], ["C", 0.1642, 0.6703, 0.5357], ["C", 0.333, 0.0022, 0.5333], ["C", 0.1665, 0.1699, 0.5327], ["C", 0.3333, 0.5011, 0.5319], ["C", 0.4956, 0.8329, 0.5338], ["C", 0.5021, 0.3374, 0.5356], ["C", 0.6645, 0.6729, 0.5362], ["C", 0.8316, 0.0022, 0.5364], ["C", 0.6657, 0.167, 0.5336], ["C", 0.8318, 0.5027, 0.5334], ["C", 0.9966, 0.8332, 0.534], ["C", 0.0017, 0.3371, 0.5332], ["Si", 0.1659, 0.6676, 0.4965], ["Si", 0.3331, 0.0, 0.4958], ["Si", 0.1665, 0.1671, 0.4954], ["Si", 0.3338, 0.5004, 0.4952], ["Si", 0.4996, 0.8328, 0.4962], ["Si", 0.5009, 0.3345, 0.4965], ["Si", 0.6665, 0.6685, 0.4974], ["Si", 0.8324, 0.9996, 0.4969], ["Si", 0.6666, 0.1668, 0.496], ["Si", 0.8329, 0.5007, 0.4962], ["Si", 0.9989, 0.8326, 0.4964], ["Si", 0.0, 0.3338, 0.4957], ["C", 0.1667, 0.5, 0.484], ["C", 0.3333, 0.8333, 0.484], ["C", 0.1667, 1.0, 0.484], ["C", 0.3333, 0.3333, 0.484], ["C", 0.5, 0.6667, 0.484], ["C", 0.5, 0.1667, 0.484], ["C", 0.6667, 0.5, 0.484], ["C", 0.8333, 0.8333, 0.484], ["C", 0.6667, 1.0, 0.484], ["C", 0.8333, 0.3333, 0.484], ["C", 0.0, 0.6667, 0.484], ["C", 0.0, 0.1667, 0.484], ["Si", 0.1667, 0.5, 0.4462], ["Si", 0.3333, 0.8333, 0.4462], ["Si", 0.1667, 1.0, 0.4462], ["Si", 0.3333, 0.3333, 0.4462], ["Si", 0.5, 0.6667, 0.4462], ["Si", 0.5, 0.1667, 0.4462], ["Si", 0.6667, 0.5, 0.4462], ["Si", 0.8333, 0.8333, 0.4462], ["Si", 0.6667, 1.0, 0.4462], ["Si", 0.8333, 0.3333, 0.4462], ["Si", 0.0, 0.6667, 0.4462], ["Si", 0.0, 0.1667, 0.4462], ["C", 0.1667, 0.6667, 0.4336], ["C", 0.3333, 0.0, 0.4336], ["C", 0.1667, 0.1667, 0.4336], ["C", 0.3333, 0.5, 0.4336], ["C", 0.5, 0.8333, 0.4336], ["C", 0.5, 0.3333, 0.4336], ["C", 0.6667, 0.6667, 0.4336], ["C", 0.8333, 0.0, 0.4336], ["C", 0.6667, 0.1667, 0.4336], ["C", 0.8333, 0.5, 0.4336], ["C", 0.0, 0.8333, 0.4336], ["C", 0.0, 0.3333, 0.4336], ["Si", 0.1667, 0.6667, 0.396], ["Si", 0.3333, 0.0, 0.396], ["Si", 0.1667, 0.1667, 0.396], ["Si", 0.3333, 0.5, 0.396], ["Si", 0.5, 0.8333, 0.396], ["Si", 0.5, 0.3333, 0.396], ["Si", 0.6667, 0.6667, 0.396], ["Si", 0.8333, 0.0, 0.396], ["Si", 0.6667, 0.1667, 0.396], ["Si", 0.8333, 0.5, 0.396], ["Si", 0.0, 0.8333, 0.396], ["Si", 0.0, 0.3333, 0.396], ["C", 1.0, 0.5, 0.3835], ["C", 0.1667, 0.8333, 0.3835], ["C", 0.0, 0.0, 0.3835], ["C", 0.1667, 0.3333, 0.3835], ["C", 0.3333, 0.6667, 0.3835], ["C", 0.3333, 0.1667, 0.3835], ["C", 0.5, 0.5, 0.3835], ["C", 0.6667, 0.8333, 0.3835], ["C", 0.5, 1.0, 0.3835], ["C", 0.6667, 0.3333, 0.3835], ["C", 0.8333, 0.6667, 0.3835], ["C", 0.8333, 0.1667, 0.3835], ["Si", 1.0, 0.5, 0.3458], ["Si", 0.1667, 0.8333, 0.3458], ["Si", 0.0, 0.0, 0.3458], ["Si", 0.1667, 0.3333, 0.3458], ["Si", 0.3333, 0.6667, 0.3458], ["Si", 0.3333, 0.1667, 0.3458], ["Si", 0.5, 0.5, 0.3458], ["Si", 0.6667, 0.8333, 0.3458], ["Si", 0.5, 1.0, 0.3458], ["Si", 0.6667, 0.3333, 0.3458], ["Si", 0.8333, 0.6667, 0.3458], ["Si", 0.8333, 0.1667, 0.3458], ["C", 0.1667, 0.6667, 0.3332], ["C", 0.3333, 0.0, 0.3332], ["C", 0.1667, 0.1667, 0.3332], ["C", 0.3333, 0.5, 0.3332], ["C", 0.5, 0.8333, 0.3332], ["C", 0.5, 0.3333, 0.3332], ["C", 0.6667, 0.6667, 0.3332], ["C", 0.8333, 0.0, 0.3332], ["C", 0.6667, 0.1667, 0.3332], ["C", 0.8333, 0.5, 0.3332], ["C", 0.0, 0.8333, 0.3332], ["C", 0.0, 0.3333, 0.3332], ["H", 0.1667, 0.6667, 0.3118], ["H", 0.3333, 0.0, 0.3118], ["H", 0.1667, 0.1667, 0.3118], ["H", 0.3333, 0.5, 0.3118], ["H", 0.5, 0.8333, 0.3118], ["H", 0.5, 0.3333, 0.3118], ["H", 0.6667, 0.6667, 0.3118], ["H", 0.8333, 0.0, 0.3118], ["H", 0.6667, 0.1667, 0.3118], ["H", 0.8333, 0.5, 0.3118], ["H", 0.0, 0.8333, 0.3118], ["H", 0.0, 0.3333, 0.3118], ["Si", 0.0025, 0.502, 0.0009], ["Si", 0.1665, 0.8323, 0.0012], ["Si", 0.0006, 0.0004, 0.9977], ["Si", 0.1655, 0.3318, 0.9974], ["Si", 0.3293, 0.6651, 0.0004], ["Si", 0.3314, 0.1668, 0.9973], ["Si", 0.501, 0.5004, 0.001], ["Si", 0.6678, 0.8289, 0.9996], ["Si", 0.5019, 0.0037, 0.0004], ["Si", 0.6653, 0.3309, 0.0012], ["Si", 0.8315, 0.6669, 0.0012], ["Si", 0.8309, 0.1665, 0.0004], ["C", 0.1665, 0.6664, 0.0139], ["C", 0.3337, 0.9999, 0.0117], ["C", 0.1661, 0.1666, 0.0118], ["C", 0.3333, 0.5005, 0.0116], ["C", 0.5004, 0.8331, 0.0106], ["C", 0.4999, 0.3331, 0.012], ["C", 0.6665, 0.6664, 0.0139], ["C", 0.8312, 0.999, 0.0113], ["C", 0.6661, 0.1665, 0.0138], ["C", 0.8333, 0.4996, 0.0119], ["C", 0.9995, 0.8324, 0.0121], ["C", 0.9984, 0.333, 0.0117], ["Si", 0.1667, 0.6665, 0.051], ["Si", 0.3332, 0.0005, 0.0499], ["Si", 0.1666, 0.1667, 0.0493], ["Si", 0.3329, 0.4995, 0.0499], ["Si", 0.5002, 0.8333, 0.0498], ["Si", 0.4993, 0.3329, 0.05], ["Si", 0.6667, 0.667, 0.0509], ["Si", 0.8333, 1.0, 0.0497], ["Si", 0.6665, 0.1665, 0.0509], ["Si", 0.8334, 0.4999, 0.0503], ["Si", 0.0002, 0.8338, 0.0501], ["Si", 0.9999, 0.3329, 0.0499], ["C", 0.1667, 0.5, 0.0627], ["C", 0.3333, 0.8333, 0.0627], ["C", 0.1667, 1.0, 0.0627], ["C", 0.3333, 0.3333, 0.0627], ["C", 0.5, 0.6667, 0.0627], ["C", 0.5, 0.1667, 0.0627], ["C", 0.6667, 0.5, 0.0627], ["C", 0.8333, 0.8333, 0.0627], ["C", 0.6667, 1.0, 0.0627], ["C", 0.8333, 0.3333, 0.0627], ["C", 0.0, 0.6667, 0.0627], ["C", 0.0, 0.1667, 0.0627], ["Si", 0.1667, 0.5, 0.1005], ["Si", 0.3333, 0.8333, 0.1005], ["Si", 0.1667, 1.0, 0.1005], ["Si", 0.3333, 0.3333, 0.1005], ["Si", 0.5, 0.6667, 0.1005], ["Si", 0.5, 0.1667, 0.1005], ["Si", 0.6667, 0.5, 0.1005], ["Si", 0.8333, 0.8333, 0.1005], ["Si", 0.6667, 1.0, 0.1005], ["Si", 0.8333, 0.3333, 0.1005], ["Si", 0.0, 0.6667, 0.1005], ["Si", 0.0, 0.1667, 0.1005], ["C", 0.1667, 0.6667, 0.113], ["C", 0.3333, 0.0, 0.113], ["C", 0.1667, 0.1667, 0.113], ["C", 0.3333, 0.5, 0.113], ["C", 0.5, 0.8333, 0.113], ["C", 0.5, 0.3333, 0.113], ["C", 0.6667, 0.6667, 0.113], ["C", 0.8333, 0.0, 0.113], ["C", 0.6667, 0.1667, 0.113], ["C", 0.8333, 0.5, 0.113], ["C", 0.0, 0.8333, 0.113], ["C", 0.0, 0.3333, 0.113], ["Si", 0.1667, 0.6667, 0.1507], ["Si", 0.3333, 0.0, 0.1507], ["Si", 0.1667, 0.1667, 0.1507], ["Si", 0.3333, 0.5, 0.1507], ["Si", 0.5, 0.8333, 0.1507], ["Si", 0.5, 0.3333, 0.1507], ["Si", 0.6667, 0.6667, 0.1507], ["Si", 0.8333, 0.0, 0.1507], ["Si", 0.6667, 0.1667, 0.1507], ["Si", 0.8333, 0.5, 0.1507], ["Si", 0.0, 0.8333, 0.1507], ["Si", 0.0, 0.3333, 0.1507], ["C", 1.0, 0.5, 0.1631], ["C", 0.1667, 0.8333, 0.1631], ["C", 0.0, 0.0, 0.1631], ["C", 0.1667, 0.3333, 0.1631], ["C", 0.3333, 0.6667, 0.1631], ["C", 0.3333, 0.1667, 0.1631], ["C", 0.5, 0.5, 0.1631], ["C", 0.6667, 0.8333, 0.1631], ["C", 0.5, 1.0, 0.1631], ["C", 0.6667, 0.3333, 0.1631], ["C", 0.8333, 0.6667, 0.1631], ["C", 0.8333, 0.1667, 0.1631], ["Si", 1.0, 0.5, 0.2009], ["Si", 0.1667, 0.8333, 0.2009], ["Si", 0.0, 0.0, 0.2009], ["Si", 0.1667, 0.3333, 0.2009], ["Si", 0.3333, 0.6667, 0.2009], ["Si", 0.3333, 0.1667, 0.2009], ["Si", 0.5, 0.5, 0.2009], ["Si", 0.6667, 0.8333, 0.2009], ["Si", 0.5, 1.0, 0.2009], ["Si", 0.6667, 0.3333, 0.2009], ["Si", 0.8333, 0.6667, 0.2009], ["Si", 0.8333, 0.1667, 0.2009], ["C", 0.1667, 0.6667, 0.2135], ["C", 0.3333, 0.0, 0.2135], ["C", 0.1667, 0.1667, 0.2135], ["C", 0.3333, 0.5, 0.2135], ["C", 0.5, 0.8333, 0.2135], ["C", 0.5, 0.3333, 0.2135], ["C", 0.6667, 0.6667, 0.2135], ["C", 0.8333, 0.0, 0.2135], ["C", 0.6667, 0.1667, 0.2135], ["C", 0.8333, 0.5, 0.2135], ["C", 0.0, 0.8333, 0.2135], ["C", 0.0, 0.3333, 0.2135], ["H", 0.1667, 0.6667, 0.2348], ["H", 0.3333, 0.0, 0.2348], ["H", 0.1667, 0.1667, 0.2348], ["H", 0.3333, 0.5, 0.2348], ["H", 0.5, 0.8333, 0.2348], ["H", 0.5, 0.3333, 0.2348], ["H", 0.6667, 0.6667, 0.2348], ["H", 0.8333, 0.0, 0.2348], ["H", 0.6667, 0.1667, 0.2348], ["H", 0.8333, 0.5, 0.2348], ["H", 0.0, 0.8333, 0.2348], ["H", 0.0, 0.3333, 0.2348], ["P", 0.9519, 0.8442, 0.8749], ["Ba", 0.329, 0.2332, 0.7499], ["O", 0.8453, 0.3493, 0.6203], ["O", 0.3045, 0.1798, 0.8371], ["O", 0.6642, 0.7931, 0.9662], ["O", 0.1038, 0.02, 0.73], ["O", 0.8028, 0.6564, 0.968], ["O", 0.427, 0.8168, 0.6159], ["O", 0.9894, 0.9878, 0.9664], ["O", 0.4403, 0.3115, 0.6971], ["O", 0.8152, 0.921, 0.8176], ["Ba", 0.0383, 0.134, 0.8423], ["O", 0.325, 0.961, 0.8205], ["P", 0.2499, 0.4998, 0.7573], ["O", 0.668, 0.1829, 0.9257], ["O", 0.7472, 0.9144, 0.7308], ["Ba", 0.0408, 0.7147, 0.8073], ["O", 0.566, 0.9622, 0.7565], ["O", 0.9739, 0.7075, 0.7576], ["O", 0.9279, 0.8395, 0.658], ["O", 0.5283, 0.5224, 0.9678], ["O", 0.5362, 0.9177, 0.707], ["P", 0.153, 0.5003, 0.8515], ["O", 0.7505, 0.1485, 0.7236], ["O", 0.2225, 0.2184, 0.6687], ["O", 0.2055, 0.4109, 0.8366], ["O", 0.3186, 0.6277, 0.5772], ["Ba", 0.2161, 0.8412, 0.6443], ["O", 0.8511, 0.0287, 0.6675], ["O", 0.0249, 0.5337, 0.9675], ["Ba", 0.0518, 0.2374, 0.6335], ["O", 0.5318, 0.0326, 0.9669], ["O", 0.3299, 0.5841, 0.7317], ["O", 0.0082, 0.9843, 0.8904], ["O", 0.7899, 0.1823, 0.8281], ["O", 0.8462, 0.2078, 0.5784], ["O", 0.2213, 0.6551, 0.678], ["O", 0.573, 0.7359, 0.8353], ["P", 0.6669, 0.1713, 0.9552], ["P", 0.5553, 0.9271, 0.6012], ["Ba", 0.2324, 0.7953, 0.8804], ["O", 0.0391, 0.0186, 0.5773], ["O", 0.7242, 0.3532, 0.853], ["P", 0.8373, 0.3394, 0.5913], ["O", 0.1706, 0.8775, 0.5792], ["Ba", 0.6648, 0.1329, 0.6687], ["O", 0.4714, 0.3499, 0.6468], ["O", 0.6309, 0.8585, 0.5815], ["O", 0.976, 0.3987, 0.853], ["O", 0.1657, 0.0409, 0.7968], ["Ba", 0.2582, 0.7878, 0.7352], ["P", 0.0549, 0.5463, 0.681], ["O", 0.1624, 0.341, 0.966], ["P", 0.1735, 0.0194, 0.5905], ["Ba", 0.5638, 0.9599, 0.8081], ["O", 0.0466, 0.8704, 0.8502], ["Ba", 0.4666, 0.6598, 0.6841], ["O", 0.1907, 0.3569, 0.5774], ["O", 0.1985, 0.5342, 0.8802], ["O", 0.6752, 0.7797, 0.648], ["O", 0.1661, 0.8072, 0.9679], ["P", 0.3742, 0.239, 0.6672], ["O", 0.0156, 0.3901, 0.6746], ["O", 0.9732, 0.4751, 0.5782], ["Ba", 0.7599, 0.452, 0.9018], ["O", 0.6274, 0.401, 0.7324], ["P", 0.3095, 0.0933, 0.8129], ["O", 0.9385, 0.7141, 0.8899], ["P", 0.6134, 0.4174, 0.7028], ["O", 0.1253, 0.347, 0.749], ["O", 0.8254, 0.6533, 0.5807], ["O", 0.4375, 0.1976, 0.7948], ["O", 0.1874, 0.6406, 0.8371], ["O", 0.984, 0.6053, 0.6613], ["Ba", 0.465, 0.4511, 0.8194], ["O", 0.6469, 0.5694, 0.6944], ["O", 0.6963, 0.3716, 0.6845], ["O", 0.494, 0.992, 0.578], ["O", 0.8667, 0.4286, 0.8092], ["O", 0.0152, 0.5654, 0.7098], ["P", 0.834, 0.905, 0.6482], ["O", 0.8863, 0.9743, 0.621], ["Ba", 0.0129, 0.1741, 0.7082], ["P", 0.3238, 0.4973, 0.5916], ["O", 0.3092, 0.4897, 0.6194], ["O", 0.181, 0.0348, 0.6188], ["O", 0.1836, 0.5857, 0.7703], ["O", 0.8031, 0.1689, 0.9669], ["O", 0.6976, 0.3317, 0.5788], ["P", 0.1637, 0.6698, 0.9558], ["O", 0.3015, 0.6699, 0.9671], ["O", 0.4639, 0.5011, 0.5792], ["O", 0.7935, 0.8089, 0.8637], ["O", 0.6637, 0.053, 0.6168], ["O", 0.7539, 0.6598, 0.8214], ["P", 0.6663, 0.6551, 0.9551], ["O", 0.6677, 0.6362, 0.9258], ["O", 0.1599, 0.6735, 0.9263], ["O", 0.3543, 0.4775, 0.7754], ["O", 0.3115, 0.1508, 0.5771], ["Ba", 0.8783, 0.4217, 0.7537], ["P", 0.7318, 0.7785, 0.8333], ["Ba", 0.7394, 0.5634, 0.637], ["O", 0.3398, 0.1679, 0.9659], ["Ba", 0.9172, 0.7607, 0.7081], ["O", 0.6717, 0.3103, 0.9677], ["P", 0.6507, 0.9853, 0.7301], ["Ba", 0.1547, 0.1604, 0.934], ["O", 0.3812, 0.0986, 0.6663], ["P", 0.8289, 0.338, 0.8345], ["Ba", 0.9273, 0.9119, 0.7682]]}, "structure_after_r2scan": {"lattice_angstrom": [[9.228, 5.328, 0.0], [-9.228, 5.328, 0.0], [0.0, 0.0, 50.129]], "sites_fractional": [["Si", 0.9958, 0.4995, 0.5456], ["Si", 0.165, 0.8386, 0.5464], ["Si", 0.0025, 0.0005, 0.5457], ["Si", 0.1688, 0.3357, 0.5444], ["Si", 0.3308, 0.6622, 0.5455], ["Si", 0.3325, 0.1664, 0.5452], ["Si", 0.4978, 0.5031, 0.5468], ["Si", 0.6597, 0.8363, 0.5497], ["Si", 0.4995, 0.9985, 0.5465], ["Si", 0.6723, 0.335, 0.5464], ["Si", 0.8315, 0.6653, 0.55], ["Si", 0.8359, 0.1719, 0.5458], ["C", 0.1651, 0.669, 0.5358], ["C", 0.3346, 0.001, 0.5337], ["C", 0.167, 0.1686, 0.533], ["C", 0.3337, 0.5001, 0.5322], ["C", 0.4962, 0.8315, 0.5341], ["C", 0.5023, 0.3356, 0.5361], ["C", 0.6652, 0.6707, 0.5364], ["C", 0.8326, 0.0009, 0.5364], ["C", 0.6662, 0.1658, 0.5338], ["C", 0.8324, 0.501, 0.5334], ["C", 0.9978, 0.8329, 0.534], ["C", 0.0023, 0.3357, 0.5332], ["Si", 0.166, 0.6674, 0.4967], ["Si", 0.3335, 0.9998, 0.4962], ["Si", 0.1666, 0.1669, 0.4958], ["Si", 0.3339, 0.5003, 0.4955], ["Si", 0.4994, 0.8325, 0.4966], ["Si", 0.501, 0.3341, 0.4968], ["Si", 0.6664, 0.6679, 0.4977], ["Si", 0.8327, 0.9994, 0.4971], ["Si", 0.6666, 0.1666, 0.4963], ["Si", 0.833, 0.5004, 0.4964], ["Si", 0.9991, 0.8325, 0.4967], ["Si", 0.0002, 0.3336, 0.4959], ["C", 0.1667, 0.5, 0.484], ["C", 0.3333, 0.8333, 0.484], ["C", 0.1667, 1.0, 0.484], ["C", 0.3333, 0.3333, 0.484], ["C", 0.5, 0.6667, 0.484], ["C", 0.5, 0.1667, 0.484], ["C", 0.6667, 0.5, 0.484], ["C", 0.8333, 0.8333, 0.484], ["C", 0.6667, 1.0, 0.484], ["C", 0.8333, 0.3333, 0.484], ["C", 0.0, 0.6667, 0.484], ["C", 0.0, 0.1667, 0.484], ["Si", 0.1667, 0.5, 0.4462], ["Si", 0.3333, 0.8333, 0.4462], ["Si", 0.1667, 1.0, 0.4462], ["Si", 0.3333, 0.3333, 0.4462], ["Si", 0.5, 0.6667, 0.4462], ["Si", 0.5, 0.1667, 0.4462], ["Si", 0.6667, 0.5, 0.4462], ["Si", 0.8333, 0.8333, 0.4462], ["Si", 0.6667, 1.0, 0.4462], ["Si", 0.8333, 0.3333, 0.4462], ["Si", 0.0, 0.6667, 0.4462], ["Si", 0.0, 0.1667, 0.4462], ["C", 0.1667, 0.6667, 0.4336], ["C", 0.3333, 0.0, 0.4336], ["C", 0.1667, 0.1667, 0.4336], ["C", 0.3333, 0.5, 0.4336], ["C", 0.5, 0.8333, 0.4336], ["C", 0.5, 0.3333, 0.4336], ["C", 0.6667, 0.6667, 0.4336], ["C", 0.8333, 0.0, 0.4336], ["C", 0.6667, 0.1667, 0.4336], ["C", 0.8333, 0.5, 0.4336], ["C", 0.0, 0.8333, 0.4336], ["C", 0.0, 0.3333, 0.4336], ["Si", 0.1667, 0.6667, 0.396], ["Si", 0.3333, 0.0, 0.396], ["Si", 0.1667, 0.1667, 0.396], ["Si", 0.3333, 0.5, 0.396], ["Si", 0.5, 0.8333, 0.396], ["Si", 0.5, 0.3333, 0.396], ["Si", 0.6667, 0.6667, 0.396], ["Si", 0.8333, 0.0, 0.396], ["Si", 0.6667, 0.1667, 0.396], ["Si", 0.8333, 0.5, 0.396], ["Si", 0.0, 0.8333, 0.396], ["Si", 0.0, 0.3333, 0.396], ["C", 1.0, 0.5, 0.3835], ["C", 0.1667, 0.8333, 0.3835], ["C", 0.0, 0.0, 0.3835], ["C", 0.1667, 0.3333, 0.3835], ["C", 0.3333, 0.6667, 0.3835], ["C", 0.3333, 0.1667, 0.3835], ["C", 0.5, 0.5, 0.3835], ["C", 0.6667, 0.8333, 0.3835], ["C", 0.5, 1.0, 0.3835], ["C", 0.6667, 0.3333, 0.3835], ["C", 0.8333, 0.6667, 0.3835], ["C", 0.8333, 0.1667, 0.3835], ["Si", 1.0, 0.5, 0.3458], ["Si", 0.1667, 0.8333, 0.3458], ["Si", 0.0, 0.0, 0.3458], ["Si", 0.1667, 0.3333, 0.3458], ["Si", 0.3333, 0.6667, 0.3458], ["Si", 0.3333, 0.1667, 0.3458], ["Si", 0.5, 0.5, 0.3458], ["Si", 0.6667, 0.8333, 0.3458], ["Si", 0.5, 1.0, 0.3458], ["Si", 0.6667, 0.3333, 0.3458], ["Si", 0.8333, 0.6667, 0.3458], ["Si", 0.8333, 0.1667, 0.3458], ["C", 0.1667, 0.6667, 0.3332], ["C", 0.3333, 0.0, 0.3332], ["C", 0.1667, 0.1667, 0.3332], ["C", 0.3333, 0.5, 0.3332], ["C", 0.5, 0.8333, 0.3332], ["C", 0.5, 0.3333, 0.3332], ["C", 0.6667, 0.6667, 0.3332], ["C", 0.8333, 0.0, 0.3332], ["C", 0.6667, 0.1667, 0.3332], ["C", 0.8333, 0.5, 0.3332], ["C", 0.0, 0.8333, 0.3332], ["C", 0.0, 0.3333, 0.3332], ["H", 0.1667, 0.6667, 0.3118], ["H", 0.3333, 0.0, 0.3118], ["H", 0.1667, 0.1667, 0.3118], ["H", 0.3333, 0.5, 0.3118], ["H", 0.5, 0.8333, 0.3118], ["H", 0.5, 0.3333, 0.3118], ["H", 0.6667, 0.6667, 0.3118], ["H", 0.8333, 0.0, 0.3118], ["H", 0.6667, 0.1667, 0.3118], ["H", 0.8333, 0.5, 0.3118], ["H", 0.0, 0.8333, 0.3118], ["H", 0.0, 0.3333, 0.3118], ["Si", 0.0017, 0.5017, 0.0014], ["Si", 0.1661, 0.8324, 0.0014], ["Si", 0.0008, 0.001, 0.9979], ["Si", 0.1647, 0.331, 0.9977], ["Si", 0.3285, 0.6649, 0.0004], ["Si", 0.3301, 0.1667, 0.9973], ["Si", 0.5011, 0.5007, 0.0008], ["Si", 0.6678, 0.8293, 0.9999], ["Si", 0.5021, 0.0042, 0.0003], ["Si", 0.6653, 0.331, 0.0015], ["Si", 0.8313, 0.667, 0.0015], ["Si", 0.831, 0.1666, 0.0007], ["C", 0.1663, 0.6664, 0.0142], ["C", 0.3336, 0.0, 0.0117], ["C", 0.1658, 0.1666, 0.0121], ["C", 0.3333, 0.5006, 0.0116], ["C", 0.4999, 0.8332, 0.0106], ["C", 0.4995, 0.3333, 0.0119], ["C", 0.6663, 0.6665, 0.0141], ["C", 0.8312, 0.9992, 0.0115], ["C", 0.6659, 0.1664, 0.014], ["C", 0.8329, 0.4998, 0.0122], ["C", 0.9995, 0.8326, 0.0122], ["C", 0.9982, 0.3331, 0.012], ["Si", 0.1666, 0.6664, 0.051], ["Si", 0.3333, 0.0004, 0.0497], ["Si", 0.1665, 0.1666, 0.0493], ["Si", 0.333, 0.4995, 0.0497], ["Si", 0.5001, 0.8333, 0.0497], ["Si", 0.4991, 0.3329, 0.0498], ["Si", 0.6666, 0.6668, 0.0509], ["Si", 0.8333, 1.0, 0.0497], ["Si", 0.6663, 0.1664, 0.0509], ["Si", 0.8332, 0.4999, 0.0503], ["Si", 0.0002, 0.8338, 0.05], ["Si", 0.9998, 0.3328, 0.0499], ["C", 0.1667, 0.5, 0.0627], ["C", 0.3333, 0.8333, 0.0627], ["C", 0.1667, 1.0, 0.0627], ["C", 0.3333, 0.3333, 0.0627], ["C", 0.5, 0.6667, 0.0627], ["C", 0.5, 0.1667, 0.0627], ["C", 0.6667, 0.5, 0.0627], ["C", 0.8333, 0.8333, 0.0627], ["C", 0.6667, 1.0, 0.0627], ["C", 0.8333, 0.3333, 0.0627], ["C", 0.0, 0.6667, 0.0627], ["C", 0.0, 0.1667, 0.0627], ["Si", 0.1667, 0.5, 0.1005], ["Si", 0.3333, 0.8333, 0.1005], ["Si", 0.1667, 1.0, 0.1005], ["Si", 0.3333, 0.3333, 0.1005], ["Si", 0.5, 0.6667, 0.1005], ["Si", 0.5, 0.1667, 0.1005], ["Si", 0.6667, 0.5, 0.1005], ["Si", 0.8333, 0.8333, 0.1005], ["Si", 0.6667, 1.0, 0.1005], ["Si", 0.8333, 0.3333, 0.1005], ["Si", 0.0, 0.6667, 0.1005], ["Si", 0.0, 0.1667, 0.1005], ["C", 0.1667, 0.6667, 0.113], ["C", 0.3333, 0.0, 0.113], ["C", 0.1667, 0.1667, 0.113], ["C", 0.3333, 0.5, 0.113], ["C", 0.5, 0.8333, 0.113], ["C", 0.5, 0.3333, 0.113], ["C", 0.6667, 0.6667, 0.113], ["C", 0.8333, 0.0, 0.113], ["C", 0.6667, 0.1667, 0.113], ["C", 0.8333, 0.5, 0.113], ["C", 0.0, 0.8333, 0.113], ["C", 0.0, 0.3333, 0.113], ["Si", 0.1667, 0.6667, 0.1507], ["Si", 0.3333, 0.0, 0.1507], ["Si", 0.1667, 0.1667, 0.1507], ["Si", 0.3333, 0.5, 0.1507], ["Si", 0.5, 0.8333, 0.1507], ["Si", 0.5, 0.3333, 0.1507], ["Si", 0.6667, 0.6667, 0.1507], ["Si", 0.8333, 0.0, 0.1507], ["Si", 0.6667, 0.1667, 0.1507], ["Si", 0.8333, 0.5, 0.1507], ["Si", 0.0, 0.8333, 0.1507], ["Si", 0.0, 0.3333, 0.1507], ["C", 1.0, 0.5, 0.1631], ["C", 0.1667, 0.8333, 0.1631], ["C", 0.0, 0.0, 0.1631], ["C", 0.1667, 0.3333, 0.1631], ["C", 0.3333, 0.6667, 0.1631], ["C", 0.3333, 0.1667, 0.1631], ["C", 0.5, 0.5, 0.1631], ["C", 0.6667, 0.8333, 0.1631], ["C", 0.5, 1.0, 0.1631], ["C", 0.6667, 0.3333, 0.1631], ["C", 0.8333, 0.6667, 0.1631], ["C", 0.8333, 0.1667, 0.1631], ["Si", 1.0, 0.5, 0.2009], ["Si", 0.1667, 0.8333, 0.2009], ["Si", 0.0, 0.0, 0.2009], ["Si", 0.1667, 0.3333, 0.2009], ["Si", 0.3333, 0.6667, 0.2009], ["Si", 0.3333, 0.1667, 0.2009], ["Si", 0.5, 0.5, 0.2009], ["Si", 0.6667, 0.8333, 0.2009], ["Si", 0.5, 1.0, 0.2009], ["Si", 0.6667, 0.3333, 0.2009], ["Si", 0.8333, 0.6667, 0.2009], ["Si", 0.8333, 0.1667, 0.2009], ["C", 0.1667, 0.6667, 0.2135], ["C", 0.3333, 0.0, 0.2135], ["C", 0.1667, 0.1667, 0.2135], ["C", 0.3333, 0.5, 0.2135], ["C", 0.5, 0.8333, 0.2135], ["C", 0.5, 0.3333, 0.2135], ["C", 0.6667, 0.6667, 0.2135], ["C", 0.8333, 0.0, 0.2135], ["C", 0.6667, 0.1667, 0.2135], ["C", 0.8333, 0.5, 0.2135], ["C", 0.0, 0.8333, 0.2135], ["C", 0.0, 0.3333, 0.2135], ["H", 0.1667, 0.6667, 0.2348], ["H", 0.3333, 0.0, 0.2348], ["H", 0.1667, 0.1667, 0.2348], ["H", 0.3333, 0.5, 0.2348], ["H", 0.5, 0.8333, 0.2348], ["H", 0.5, 0.3333, 0.2348], ["H", 0.6667, 0.6667, 0.2348], ["H", 0.8333, 0.0, 0.2348], ["H", 0.6667, 0.1667, 0.2348], ["H", 0.8333, 0.5, 0.2348], ["H", 0.0, 0.8333, 0.2348], ["H", 0.0, 0.3333, 0.2348], ["P", 0.9739, 0.8608, 0.8742], ["Ba", 0.3503, 0.1903, 0.7525], ["O", 0.8517, 0.3458, 0.6205], ["O", 0.3432, 0.1773, 0.8379], ["O", 0.6651, 0.7943, 0.9667], ["O", 0.1164, 0.999, 0.7326], ["O", 0.8029, 0.6562, 0.9684], ["O", 0.4343, 0.8167, 0.6169], ["O", 0.9906, 0.9899, 0.9667], ["O", 0.448, 0.2797, 0.6993], ["O", 0.8381, 0.9339, 0.8198], ["Ba", 0.0832, 0.1493, 0.8373], ["O", 0.3462, 0.9426, 0.828], ["P", 0.2379, 0.4385, 0.7618], ["O", 0.6762, 0.1889, 0.9261], ["O", 0.7646, 0.8713, 0.7345], ["Ba", 0.0671, 0.7016, 0.8088], ["O", 0.574, 0.9127, 0.7578], ["O", 0.9914, 0.6806, 0.7599], ["O", 0.9378, 0.8091, 0.6595], ["O", 0.5297, 0.5246, 0.9678], ["O", 0.5445, 0.8489, 0.7093], ["P", 0.1788, 0.4932, 0.856], ["O", 0.7487, 0.0928, 0.7234], ["O", 0.2261, 0.1945, 0.6718], ["O", 0.2664, 0.4236, 0.847], ["O", 0.3173, 0.6242, 0.578], ["Ba", 0.205, 0.8213, 0.6453], ["O", 0.8673, 0.0018, 0.6707], ["O", 0.0222, 0.5332, 0.9681], ["Ba", 0.0502, 0.2079, 0.6354], ["O", 0.5337, 0.0349, 0.967], ["O", 0.3081, 0.4987, 0.7339], ["O", 0.0169, 0.0093, 0.8855], ["O", 0.7705, 0.1782, 0.8363], ["O", 0.8481, 0.2052, 0.5785], ["O", 0.2431, 0.6618, 0.6831], ["O", 0.5958, 0.7305, 0.8341], ["P", 0.6699, 0.1736, 0.9552], ["P", 0.5628, 0.925, 0.6016], ["Ba", 0.2558, 0.8064, 0.8786], ["O", 0.0392, 0.0148, 0.5783], ["O", 0.802, 0.4053, 0.8603], ["P", 0.8415, 0.3371, 0.5915], ["O", 0.1707, 0.873, 0.5796], ["Ba", 0.6436, 0.0602, 0.6722], ["O", 0.4716, 0.3385, 0.6502], ["O", 0.6326, 0.8523, 0.5816], ["O", 0.0126, 0.3629, 0.8507], ["O", 0.2018, 0.0216, 0.7989], ["Ba", 0.2822, 0.7396, 0.737], ["P", 0.0821, 0.5316, 0.6837], ["O", 0.159, 0.3378, 0.9665], ["P", 0.1731, 0.0135, 0.5909], ["Ba", 0.5882, 0.963, 0.8093], ["O", 0.0687, 0.8741, 0.8504], ["Ba", 0.4489, 0.5824, 0.6844], ["O", 0.1894, 0.3534, 0.5777], ["O", 0.188, 0.5306, 0.8853], ["O", 0.681, 0.7494, 0.6543], ["O", 0.1651, 0.8065, 0.9683], ["P", 0.3779, 0.2165, 0.6692], ["O", 0.0773, 0.3907, 0.6755], ["O", 0.9761, 0.4734, 0.5784], ["Ba", 0.8324, 0.4923, 0.9084], ["O", 0.6403, 0.352, 0.7333], ["P", 0.3421, 0.0748, 0.8161], ["O", 0.9783, 0.7561, 0.8943], ["P", 0.625, 0.3738, 0.7039], ["O", 0.0942, 0.2924, 0.7583], ["O", 0.8321, 0.6531, 0.5809], ["O", 0.4743, 0.1587, 0.7975], ["O", 0.2073, 0.626, 0.8398], ["O", 0.9981, 0.5771, 0.6646], ["Ba", 0.4988, 0.4503, 0.821], ["O", 0.6674, 0.5297, 0.6966], ["O", 0.6931, 0.3167, 0.6845], ["O", 0.502, 0.9927, 0.5789], ["O", 0.8894, 0.4195, 0.8125], ["O", 0.028, 0.5265, 0.7125], ["P", 0.8396, 0.8737, 0.6514], ["O", 0.8799, 0.9387, 0.6237], ["Ba", 0.0287, 0.1589, 0.7115], ["P", 0.3221, 0.4929, 0.5915], ["O", 0.3061, 0.4819, 0.6204], ["O", 0.1813, 0.0267, 0.6198], ["O", 0.2022, 0.5497, 0.7743], ["O", 0.8043, 0.1693, 0.9675], ["O", 0.7013, 0.3304, 0.5794], ["P", 0.1609, 0.6691, 0.9558], ["O", 0.2986, 0.6691, 0.9672], ["O", 0.462, 0.4974, 0.5797], ["O", 0.8094, 0.791, 0.863], ["O", 0.6762, 0.0461, 0.6173], ["O", 0.7872, 0.6766, 0.8173], ["P", 0.6681, 0.6575, 0.955], ["O", 0.6739, 0.6438, 0.926], ["O", 0.1494, 0.6697, 0.9267], ["O", 0.3416, 0.4091, 0.7789], ["O", 0.3106, 0.1462, 0.578], ["Ba", 0.8924, 0.4007, 0.7575], ["P", 0.7566, 0.7826, 0.8323], ["Ba", 0.7489, 0.5298, 0.6424], ["O", 0.3343, 0.167, 0.966], ["Ba", 0.9348, 0.7401, 0.7116], ["O", 0.6744, 0.3117, 0.9683], ["P", 0.66, 0.9314, 0.7317], ["Ba", 0.1488, 0.1611, 0.9329], ["O", 0.3854, 0.0777, 0.6661], ["P", 0.857, 0.3412, 0.8392], ["Ba", 0.946, 0.8911, 0.7718]]}, "definitions": "The barrier for holes is the channel's valence edge less the insulator's, and that for electrons is the insulator's conduction edge less the channel's. By our own rule, the glass's valence edge passes over one filled level for every 20 anions, which in oxides usually puts it 0.2 to 0.7 eV under the highest, and with nitrogen can put it further. Its conduction edge passes over up to as many empty levels that are spread over fewer than ten atoms.", "run_times": ["r²SCAN and HSE06 on the channel's crystal (8 atoms): 8 s on 16 vCPUs (Intel Xeon).", "melt, quench and vibrations of the glass with PET-MAD, 6 runs (99 atoms): 2,011 to 3,198 s each on 4 vCPUs (AMD EPYC).", "r²SCAN relaxation of the glass in the DFT code, 6 runs (99 atoms): 375 to 637 s each on 16 vCPUs (AMD EPYC, Intel Xeon).", "levels of the glass in the DFT code, once with HSE06 and twice with dielectric-dependent PBE0, 6 runs (99 atoms): 224 to 666 s each on 16 vCPUs (AMD EPYC, Intel Xeon).", "melt and quench of the insulator on the channel with PET-MAD, 10 runs (279 atoms): 1,314 to 1,644 s each on 16 vCPUs (AMD EPYC).", "r²SCAN relaxation of the stack in the DFT code, 10 runs (375 atoms): 294 to 731 s each on 16 vCPUs (Intel Xeon)."]}